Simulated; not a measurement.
{"conductor": "Mo (bcc)", "boundary": "Σ3 (111)[1-10] symmetric tilt boundary", "disorientation_deg": 60.0, "guest": "H", "series": ["The resistance that guests add to the Σ3 (111)[1-10] symmetric tilt boundary of Mo (bcc)", "The resistance that H adds to conductors' grain boundaries"], "method": "Landauer transmission at zero bias between two semi-infinite perfect crystals, from plane-wave PAW DFT in our DFT code, in r²SCAN, PBEsol and LAK (the meta-GGA of Lebeda, Aschebrock and Kümmel), all on one structure. The junction's potential comes from a slab of 54 atoms, with about 15 Å or more of each crystal, k-points that span 38 Å or more, a Gaussian smearing of 0.1 eV and no search for lower electronic states. The program then solved that slab again with Fermi–Dirac occupations at 300 K, on k-points that it chose for an error of 1% in the resistance (765 inequivalent ones in r²SCAN, where the table of runs counts the first run's). Each crystal's potential comes from a bulk run of its own. The plane waves fade out smoothly around 510 eV in r²SCAN, 480 eV in PBEsol and 570 eV in LAK. The conductance per area, G, is averaged over the electrons' energies at 300 K, with the atoms at rest, and is summed over 1,469 inequivalent k-points in r²SCAN, which the program refined. With G₁ and G₂ the perfect crystals' ballistic conductances, the specific resistance is 1/G − (1/G₁ + 1/G₂)/2, a formula that takes the arriving electrons' directions to be randomised. 1 fΩ m² is 10⁻¹⁵ Ω m². Those sizes and methods are of the cell with 5.82 guests per nm². The clean boundary has the same cutoffs, in its own repeat.", "structure_found_by": "The clean boundary is flat, ordered and at 0 K. 2,861 trials on interatomic potentials, ranked by the learned potential PET-MAD, proposed its forms. r²SCAN relaxed the best in a periodic bicrystal, whose boundaries are about 14 Å apart, and this is the lowest that ended soundly, or the simplest that ties with it. It was then set between two perfect crystals at r²SCAN's lattice, which were held at the offset of that bicrystal's grains, and r²SCAN relaxed the 19 Å between them again, in a slab with about 7 Å or more of each. At 1.45 guests per nm², a learned potential proposed the guest's sites, r²SCAN relaxed 7 of them, and the lowest sound one was taken. Each denser cell starts from that site in a smaller repeat, with no new search, so it needn't be the lowest form at its coverage, and whether it would form wasn't calculated. Every cell was relaxed as a bicrystal with guests at one of its two boundaries, whose grains could part and slide, and then between perfect crystals as the clean one was. The guests are an ordered array, and not a random one. The dilute guest had no moment over 0.1 μB, so no cell has spin.", "tests": "On 15 ordered grain boundaries in 11 conductors, 25 Å of each crystal in the slab changed the resistance by at most 0.5%. Relaxing a region about 10 Å thicker around each of those boundaries changed its resistance by at most 2%. As a second code, SIESTA with TBtrans repeated 200 of our smaller ordered boundaries in PBEsol, on the same structures and by the same formula. Of those, 95 had a guest, and 183 were drawn at random. It gave no result on 2 more. Our DFT code's whole resistance differed from SIESTA's by a median 1.3%, and by at most 20%. In seven null tests, in which the guest was the host's own atom in a shaken supercell, the resistance came within 1.5% of the clean boundary's, and our margin for a real change is twice that. Without the refined run, what the guests add in the main method moved by a median 0.2% of the clean boundary's resistance, and by at most 3%, in 51 cells of 19 cases. A null test at copper's coherent twin was then 3.6% off, so without that run the margin is 7% at a boundary that reflects under a tenth.", "lab_check": "We found no usable measurement of what a known amount of an impurity adds to a boundary's resistance. On elemental metals' clean boundaries this method missed its lab check, as in earlier studies, since real polycrystals resisted up to several times as much.", "the_dilute_site": {"about": "In r²SCAN, PBEsol and RPBE, on r²SCAN's structures, scaled to each method's lattice, at a fixed length and at 0 K. A negative energy favours the boundary over the guest's lowest site in the bulk. In 20 tests, twice the area moved such an energy by about 0.04 eV on average (3 to 6% of the mean size), and by 0.2 eV at most. The lab check above isn't of these energies.", "sort": "an added atom", "distance_from_the_boundary's_plane_A": 0.01, "segregation_energy_eV": {"r²SCAN": -0.94, "PBEsol": -0.98, "RPBE": -0.88}}, "by_coverage": [{"guests_per_nm2": 1.45, "guests'_spacing_along_their_rows_and_between_those_A": [8.9, 7.7], "doubts": ["Some of these results are doubtful; see the notes after them."], "results": {"r²SCAN": {"specific_resistance_fOhm_m2": 0.84, "conductance_per_fOhm_m2": 0.6001, "perfect_crystal's_ballistic_conductance_per_fOhm_m2": 1.21, "percent_of_channels_reflected": 50.4, "program's_estimate_of_the_k_sum's_error_in_the_conductance_percent": 0.8}, "PBEsol": {"specific_resistance_fOhm_m2": 0.823, "conductance_per_fOhm_m2": 0.6165, "perfect_crystal's_ballistic_conductance_per_fOhm_m2": 1.25, "percent_of_channels_reflected": 50.8, "program's_estimate_of_the_k_sum's_error_in_the_conductance_percent": 0.8}, "LAK": {"specific_resistance_fOhm_m2": 0.866, "conductance_per_fOhm_m2": 0.5792, "perfect_crystal's_ballistic_conductance_per_fOhm_m2": 1.16, "percent_of_channels_reflected": 50.2, "program's_estimate_of_the_k_sum's_error_in_the_conductance_percent": 0.9}}, "clean_boundary's_specific_resistance_fOhm_m2": {"r²SCAN": 0.784, "PBEsol": 0.77, "LAK": 0.804}, "added_resistance_fOhm_m2": {"r²SCAN": 0.056, "PBEsol": 0.053, "LAK": 0.062}, "added_as_percent_of_the_clean": {"r²SCAN": 7, "PBEsol": 7, "LAK": 8}, "agreement": "All 3 methods with a value have it raise the resistance, by 7% to 8%.", "in_r²SCAN": {"guest's_neighbours_within_1.25_times_its_shortest_bonds_A": {"Mo": [2.02, 2.02, 2.11, 2.2, 2.21, 2.37]}, "widening_over_the_clean_boundary_A": 0.04, "grains'_slide_from_the_start_A": 0.29, "largest_change_in_a_distance_under_3.5_A_from_the_start_A": 0.19, "guest's_Bader_charge_e": -0.45}, "notes_on_the_results": {"doubts": ["In r²SCAN and LAK this cell or the clean one lacks the second, refined self-consistent run, so their difference is less sure."]}}, {"guests_per_nm2": 2.91, "guests'_spacing_along_their_rows_and_between_those_A": [4.5, 7.7], "results": {"r²SCAN": {"specific_resistance_fOhm_m2": 0.865, "conductance_per_fOhm_m2": 0.5912, "perfect_crystal's_ballistic_conductance_per_fOhm_m2": 1.21, "percent_of_channels_reflected": 51.2, "program's_estimate_of_the_k_sum's_error_in_the_conductance_percent": 0.8}, "PBEsol": {"specific_resistance_fOhm_m2": 0.852, "conductance_per_fOhm_m2": 0.6057, "perfect_crystal's_ballistic_conductance_per_fOhm_m2": 1.25, "percent_of_channels_reflected": 51.6, "program's_estimate_of_the_k_sum's_error_in_the_conductance_percent": 0.7}, "LAK": {"specific_resistance_fOhm_m2": 0.896, "conductance_per_fOhm_m2": 0.5696, "perfect_crystal's_ballistic_conductance_per_fOhm_m2": 1.16, "percent_of_channels_reflected": 51.0, "program's_estimate_of_the_k_sum's_error_in_the_conductance_percent": 0.8}}, "clean_boundary's_specific_resistance_fOhm_m2": {"r²SCAN": 0.784, "PBEsol": 0.77, "LAK": 0.804}, "added_resistance_fOhm_m2": {"r²SCAN": 0.082, "PBEsol": 0.082, "LAK": 0.092}, "added_as_percent_of_the_clean": {"r²SCAN": 10, "PBEsol": 11, "LAK": 11}, "agreement": "All 3 methods with a value have it raise the resistance, by 10% to 11%.", "in_r²SCAN": {"guest's_neighbours_within_1.25_times_its_shortest_bonds_A": {"Mo": [2.02, 2.02, 2.1, 2.21, 2.21, 2.39]}, "widening_over_the_clean_boundary_A": 0.06, "grains'_slide_from_the_start_A": 0.3, "largest_change_in_a_distance_under_3.5_A_from_the_start_A": 0.15, "guest's_Bader_charge_e": -0.45}}, {"guests_per_nm2": 5.82, "guests'_spacing_along_their_rows_and_between_those_A": [4.5, 3.9], "results": {"r²SCAN": {"specific_resistance_fOhm_m2": 0.904, "conductance_per_fOhm_m2": 0.5781, "perfect_crystal's_ballistic_conductance_per_fOhm_m2": 1.21, "percent_of_channels_reflected": 52.2, "program's_estimate_of_the_k_sum's_error_in_the_conductance_percent": 0.7}, "PBEsol": {"specific_resistance_fOhm_m2": 0.895, "conductance_per_fOhm_m2": 0.5897, "perfect_crystal's_ballistic_conductance_per_fOhm_m2": 1.25, "percent_of_channels_reflected": 52.8, "program's_estimate_of_the_k_sum's_error_in_the_conductance_percent": 0.7}, "LAK": {"specific_resistance_fOhm_m2": 0.927, "conductance_per_fOhm_m2": 0.5595, "perfect_crystal's_ballistic_conductance_per_fOhm_m2": 1.16, "percent_of_channels_reflected": 51.8, "program's_estimate_of_the_k_sum's_error_in_the_conductance_percent": 0.7}}, "clean_boundary's_specific_resistance_fOhm_m2": {"r²SCAN": 0.784, "PBEsol": 0.77, "LAK": 0.804}, "added_resistance_fOhm_m2": {"r²SCAN": 0.12, "PBEsol": 0.126, "LAK": 0.122}, "added_as_percent_of_the_clean": {"r²SCAN": 15, "PBEsol": 16, "LAK": 15}, "agreement": "All 3 methods with a value have it raise the resistance, by 15% to 16%.", "in_r²SCAN": {"guest's_neighbours_within_1.25_times_its_shortest_bonds_A": {"Mo": [2.01, 2.01, 2.11, 2.22, 2.22, 2.38]}, "widening_over_the_clean_boundary_A": 0.1, "grains'_slide_from_the_start_A": 0.29, "largest_change_in_a_distance_under_3.5_A_from_the_start_A": 0.14, "guest's_Bader_charge_e": -0.45}}], "the_boundary": {"about": "In r²SCAN, for the clean boundary in the periodic bicrystal. A bond joins atoms within 3.8 Å. An atom is disturbed if its neighbours lie, as a root mean square, over a tenth of the shortest bond from their places in either grain.", "lattice_constants_A": [3.151, 3.151, 3.151], "energy_J_m2": 2.026, "excess_volume_A3_per_A2": 0.26, "repeat's_area_A2": 17.2, "the_boundary's_plane_is": "no mirror or glide plane", "disturbed_atoms_per_nm2": 29.1, "net_bonds_missing_per_nm2": 23.3, "shortest_distances_A": {"bicrystal": {"Mo–Mo": 2.44}, "bulk": {"Mo–Mo": 2.73}}}, "structure_at_5.82_guests_per_nm2": {"guest's_place_among_the_atoms_between_counted_from_0": 11, "repeat_in_the_plane_A": [[4.4559, 0.0, 0.0], [2.2279, 3.8589, 0.0]], "lower_crystal": {"fills_the_heights_below_A": 4.24, "vectors_A": [[2.2279, -3.8589, 0.0], [4.4559, 0.0, 0.0], [2.2279, -1.2863, 0.9096]], "atoms_A": [["Mo", 5.578, 3.226, 7.424]]}, "atoms_between_A": [["Mo", 5.578, 3.226, 4.698], ["Mo", 3.35, 1.939, 5.598], ["Mo", 1.122, 0.653, 6.506], ["Mo", 5.578, 3.226, 7.421], ["Mo", 3.349, 1.939, 8.34], ["Mo", 1.121, 0.653, 9.254], ["Mo", 5.578, 3.226, 10.137], ["Mo", 3.35, 1.939, 11.079], ["Mo", 1.128, 0.655, 11.995], ["Mo", 5.57, 3.22, 12.718], ["Mo", 3.355, 1.941, 13.966], ["H", 0.177, 0.268, 13.967], ["Mo", 5.569, 3.22, 15.215], ["Mo", 1.127, 0.655, 15.938], ["Mo", 3.349, 1.939, 16.854], ["Mo", 5.576, 3.225, 17.796], ["Mo", 1.12, 0.653, 18.679], ["Mo", 3.347, 1.939, 19.592], ["Mo", 5.576, 3.225, 20.511], ["Mo", 1.12, 0.653, 21.427], ["Mo", 3.348, 1.939, 22.335], ["Mo", 5.576, 3.225, 23.235]], "upper_crystal": {"fills_the_heights_above_A": 23.692, "vectors_A": [[-2.2279, 3.8589, 0.0], [-4.4559, 0.0, 0.0], [-2.2279, 1.2863, 0.9096]], "atoms_A": [["Mo", 5.576, 3.225, 20.509]]}}, "run_times": ["r²SCAN relaxation between two leads, in our DFT code, 2 runs (37 to 38 atoms): 53 to 60 s each on 16 vCPUs (AMD EPYC).", "r²SCAN relaxation of a bicrystal and its third vector, in our DFT code, 2 runs (120 to 121 atoms): 18 to 21 s each on one H200.", "r²SCAN relaxation between two leads, in our DFT code, 2 runs (75 to 149 atoms): 17 to 22 s each on one H200.", "transmission in our DFT code, with no result as it passed its time limit, 2 runs: 7,204 s each on one H200.", "r²SCAN transmission in our DFT code, 2 runs (54 to 213 atoms): 14,208 to 14,216 s each on 32 vCPUs (AMD EPYC).", "r²SCAN transmission in our DFT code, 3 runs (53 to 213 atoms): 311 to 539 s each on one H200.", "PBEsol transmission in our DFT code, 3 runs (53 to 213 atoms): 226 to 6,709 s each on one H200.", "LAK transmission in our DFT code, in which at least one calculation stopped for want of memory (213 atoms): 720 s on 32 vCPUs (AMD EPYC).", "LAK transmission in our DFT code, 2 runs (107 to 213 atoms): 422 to 1,117 s each on one H200.", "LAK transmission in our DFT code, 2 runs (53 to 54 atoms): 17,975 to 22,974 s each on 32 vCPUs (AMD EPYC).", "r²SCAN relaxation of a bicrystal and its third vector, in our DFT code, 4 runs (30 to 61 atoms): 38 to 132 s each on 16 vCPUs (AMD EPYC).", "PBEsol transmission in our DFT code (54 atoms): 11,047 s on 32 vCPUs (AMD EPYC)."]}